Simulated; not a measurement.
{"formula": "HgCdTe2", "space_group": "P-4m2", "property": "Seebeck coefficient against doping and temperature", "of": {"carriers": "holes"}, "method": {"name": "Boltzmann equation at a constant relaxation time, on r²SCAN's bands with spin–orbit coupling and without rVV10", "program": "The DFT code and BoltzTraP2 26.3.1", "known_error": "In our tests on six undoped semimetals at 300 K, it had the wrong sign in four, and missed the measured coefficients by 9 to 177 μV/K. In later tests with the DFT code on ScAs and WSi₂, whose bands overlap by over 1 eV, it had the right signs, and missed their small coefficients by up to 7 μV/K. In our tests on 18 doped crystals with gaps under 1 eV in r²SCAN, it missed 76 measured coefficients by 24 μV/K in the median, and nine in ten by under 100."}, "notes": ["BoltzTraP2 interpolated the bands from 110 k-points that symmetry leaves distinct, and misses further points near the edges by about 2 meV.", "The undoped values hang on the gap, and the coefficient above all on the assumption that electrons and holes have the same relaxation time.", "Each mass is that of one parabolic band with as many holes and the same conductivity or Seebeck coefficient. Those are of the holes alone, and count the undoped crystal's own among them.", "The values without an axis are for grains of all orientations side by side.", "While one sign of carrier conducts, the coefficient depends on how the relaxation time changes with energy, and not on its length. The second set of values has scattering in proportion to the density of states, which in doped crystals missed measurements by more, nearly always falling short, and sometimes had the wrong sign.", "Doping only moves the Fermi level in the static crystal's bands, which is crude at 10²¹ per cm³. Phonon drag and polarons are left out, and whether the crystal can be so doped or so heated isn't calculated.", "The remaining notes are on the crystal's structure and ground state.", "The ground state's two gaps alone don't show whether spin–orbit coupling has inverted the bands.", "With spin–orbit coupling a gap in r²SCAN+rVV10 is usually too narrow, unless the bands are inverted, so it needn't be nearer the real one than the gap without."], "caution": "Some of these results are doubtful; see the notes after them.", "structure": {"cell": {"a": 4.615, "c": 6.511}, "sites": [["Hg", "1a", 0, 0, 0], ["Cd", "1c", 0.5, 0.5, 0.5], ["Te", "2g", 0, 0.5, 0.2511]], "relaxed_in": "r²SCAN+rVV10", "starting_structure": "an ordered model of a disordered alloy, made by putting other elements into a structure from the Materials Project or the Crystallography Open Database and relaxing it with the learned potential PET-OMat"}, "values": {"net_doping_per_cm3": [1e+18, 1e+19, 1e+20, 1e+21], "seebeck_coefficient_microvolt_per_K": {"300 K": [170, 249, 95, 29], "600 K": [-58, 220, 164, 58], "900 K": [-67, 80, 208, 87]}, "seebeck_coefficient_with_scattering_by_density_of_states_microvolt_per_K": {"300 K": [-225, -132, 56, 8], "600 K": [-67, -156, -25, 18], "900 K": [-44, -83, -133, 25]}, "seebeck_coefficient_by_axis_microvolt_per_K": {"a": {"300 K": [170, 250, 95, 29], "600 K": [-59, 219, 164, 58], "900 K": [-67, 79, 208, 88]}, "c": {"300 K": [172, 249, 94, 28], "600 K": [-57, 221, 164, 59], "900 K": [-66, 82, 208, 87]}}, "conductivity_over_relaxation_time_1e18_per_ohm_m_s": {"300 K": [0.09, 0.55, 5.2, 40], "600 K": [0.56, 0.66, 4.9, 40], "900 K": [1.4, 1.2, 4.8, 39]}, "conductivity_over_relaxation_time_by_axis_1e18_per_ohm_m_s": {"a": {"300 K": [0.091, 0.55, 5.2, 41], "600 K": [0.57, 0.66, 5.0, 40], "900 K": [1.4, 1.2, 4.8, 40]}, "c": {"300 K": [0.089, 0.54, 5.1, 40], "600 K": [0.55, 0.65, 4.9, 39], "900 K": [1.3, 1.1, 4.7, 39]}}, "undoped_seebeck_coefficient_microvolt_per_K": {"300 K": -128, "600 K": -91, "900 K": -79}, "undoped_seebeck_coefficient_with_scattering_by_density_of_states_microvolt_per_K": {"300 K": -105, "600 K": -50, "900 K": -39}, "undoped_seebeck_coefficient_by_axis_microvolt_per_K": {"a": {"300 K": -129, "600 K": -92, "900 K": -79}, "c": {"300 K": -128, "600 K": -91, "900 K": -78}}, "undoped_conductivity_over_relaxation_time_1e18_per_ohm_m_s": {"300 K": 0.15, "600 K": 0.67, "900 K": 1.4}, "undoped_conductivity_over_relaxation_time_by_axis_1e18_per_ohm_m_s": {"a": {"300 K": 0.16, "600 K": 0.67, "900 K": 1.4}, "c": {"300 K": 0.15, "600 K": 0.65, "900 K": 1.4}}, "undoped_carriers_of_each_sign_per_cm3": {"300 K": 1.5e+17, "600 K": 1.2e+18, "900 K": 3.6e+18}, "fermi_level_below_the_valence_band_top_eV": {"300 K": [-0.07, 0.0, 0.1, 0.41], "600 K": [-0.16, -0.07, 0.08, 0.4], "900 K": [-0.23, -0.15, 0.04, 0.39]}, "conductivity_mass_in_electron_masses": {"300 K": [0.51, 0.52, 0.55, 0.7], "600 K": [0.55, 0.55, 0.57, 0.7], "900 K": [0.58, 0.58, 0.6, 0.72]}, "seebeck_mass_in_electron_masses": {"300 K": [0.7, 0.7, 0.73, 0.96], "600 K": [0.73, 0.73, 0.76, 0.99], "900 K": [0.78, 0.78, 0.8, 1.0]}, "highest_power_factor_over_relaxation_time_1e10_W_per_m_K2_s": {"300 K": 4.8, "600 K": 14, "900 K": 30}, "doping_at_that_power_factor_per_cm3": {"300 K": 5e+19, "600 K": 2e+20, "900 K": 1e+21}, "seebeck_coefficient_at_that_power_factor_microvolt_per_K": {"300 K": 129, "600 K": 117, "900 K": 87}, "with_a_coefficient_of_at_least_100_microvolt_per_K": {"highest_power_factor_over_relaxation_time_1e10_W_per_m_K2_s": {"900 K": 29}, "doping_at_that_power_factor_per_cm3": {"900 K": 7e+20}, "seebeck_coefficient_at_that_power_factor_microvolt_per_K": {"900 K": 100}}, "gap_of_these_bands_eV": 0.09}, "ground_state": {"method": "r²SCAN+rVV10", "program": "dft", "energy_above_hull_meV_per_atom": 5, "magnetic_order": "none"}, "notes_on_the_results": {"notes": ["The undoped crystal's own electrons and holes change the coefficient by 10 μV/K or more up to 10¹⁸ per cm³ at 300 K, up to 10¹⁹ at 600 K and up to 10¹⁹ at 900 K, and the second set's often at heavier doping and lower temperature too. Those values, of which some even have their sign reversed, hang on the gap, and on giving electrons and holes the same relaxation time. r²SCAN usually makes a gap too narrow. HSE06 gives these bands a gap of 0.45 eV.", "The bands have a gap of 0.09 eV, against a gap of 0.34 eV without spin–orbit coupling. A narrow gap or an overlap can change much with the method, and these results with it.", "Within 0.3 eV of their top, the valence bands have maxima at Γ (one valley, shared by 2 bands).", "The highest power factor is sought among the dopings of 10¹⁷ to 10²¹ per cm³ that give the coefficient the carriers' own sign, and leave the Fermi level within 0.5 eV of the gap. At 900 K it is still rising at one of those limits. At 900 K its coefficient is under 100 μV/K in size, so the carriers' own conduction of heat would leave a poor thermoelectric.", "The remaining notes are on the crystal's structure and ground state.", "In r²SCAN+rVV10, a gap as narrow as this crystal's is often half the real one, or less."]}, "run_times": {"this_property": ["r²SCAN single point, 2 runs (4 atoms): 6 s (64 k-points) and 9 s (256 k-points) on 4 vCPUs (AMD EPYC).", "r²SCAN single point with band energies, 3 runs (4 atoms, 150 k-points): from 7 s (bands at 3 k-points) to 12 s (bands at 90 k-points) on 4 vCPUs (AMD EPYC), summing to 27 s.", "r²SCAN+SOC single point with band energies, 3 runs (4 atoms, 150 k-points): from 18 s (bands at 3 k-points) to 28 s (bands at 39 k-points) on 4 vCPUs, summing to 65 s.", "r²SCAN+SOC single point with band energies (4 atoms, 150 k-points, bands at 64 k-points): 13 s on 16 vCPUs (AMD EPYC).", "BoltzTraP2, band interpolation and Boltzmann transport (4 atoms, 8 bands, 110 irreducible k-points): 9 s on 4 vCPUs (AMD EPYC).", "BoltzTraP2, band interpolation and search for valleys (4 atoms, 8 bands, 110 irreducible k-points): 9 s on 4 vCPUs (AMD EPYC).", "Together these used 12 vCPU-minutes."]}}